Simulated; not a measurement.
{"formula": "Ti2Pt2SnSi", "space_group": "Pm", "property": "self-trapping of a carrier as a small polaron", "of": {"carrier": "electron"}, "method": {"name": "r²SCAN supercell at one k-point, searched from several distortions in PBEsol, with the carrier's self-interaction avoided by taking its energy from an orbital of the distorted, neutral cell and its forces from a run with a twentieth of it", "program": "VASP 6.6.1, with our DFT code for the permittivities", "known_error": "In 34 cases in oxides and halides, of which only three were free holes, it agreed with measurement on whether a carrier traps itself."}, "notes": ["A starting distortion around a single atom was calculated for Ti, and for no other element. A lower state may have been missed, since the starting structures covered three of the eight sites of Ti.", "Only a few of the crystal's bonds and sites were distorted, so a trap elsewhere isn't ruled out.", "The values leave out spin–orbit coupling.", "The remaining notes are on the crystal's structure and ground state.", "In an intermetallic compound, boride, carbide or silicide of a transition metal, the gap in r²SCAN can be too wide as well as too narrow.", "With spin–orbit coupling a gap in r²SCAN is usually too narrow, so it needn't be nearer the real one than the gap without."], "caution": "The crystal's structure or ground state is in some doubt; see the notes after the results.", "structure": {"cell": {"a": 10.441, "b": 4.257, "c": 10.469, "beta": 109.44}, "sites": [["Ti", "1a", 0, 0, 0], ["Ti", "1a", 0.2426, 0, 0.7536], ["Ti", "1a", 0.4903, 0, 0.4848], ["Ti", "1a", 0.751, 0, 0.2467], ["Ti", "1b", 0.1201, 0.5, 0.3632], ["Ti", "1b", 0.3687, 0.5, 0.1199], ["Ti", "1b", 0.627, 0.5, 0.8765], ["Ti", "1b", 0.8658, 0.5, 0.6202], ["Pt", "1a", 0.239, 0, 0.9987], ["Pt", "1a", 0.4962, 0, 0.7466], ["Pt", "1a", 0.7326, 0, 0.4838], ["Pt", "1a", 0.9999, 0, 0.2391], ["Pt", "1b", 0.1178, 0.5, 0.6361], ["Pt", "1b", 0.3673, 0.5, 0.357], ["Pt", "1b", 0.635, 0.5, 0.1321], ["Pt", "1b", 0.882, 0.5, 0.8826], ["Sn", "1a", 0.4977, 0, -0.0001], ["Sn", "1a", 0.7478, 0, 0.7452], ["Sn", "1a", 0.9951, 0, 0.4955], ["Sn", "1b", 0.3669, 0.5, 0.6165], ["Si", "1a", 0.2455, 0, 0.243], ["Si", "1b", 0.1203, 0.5, 0.8757], ["Si", "1b", 0.619, 0.5, 0.3671], ["Si", "1b", 0.875, 0.5, 0.1223]], "relaxed_in": "r²SCAN", "starting_structure": "a calculated one from the Open Quantum Materials Database"}, "values": {"trapping_energy_eV": 0.0}, "ground_state": {"method": "r²SCAN", "program": "our DFT code", "energy_above_hull_meV_per_atom": 27, "magnetic_order": "none"}, "notes_on_the_results": {"notes": ["The supercell has 72 atoms, and its images lie 10.4 Å apart. In that cell, at one mean-value k-point, away from Γ, VASP relaxed three starting distortions with PBEsol, in which none bound the electron, and then the likeliest of them with r²SCAN. In r²SCAN, at that k-point, the undistorted cell's lowest empty orbital is 95% on Ti, counting only what lies within spheres about the atoms, which would miss much of it if it is s-like.", "No self-trapped electron was found. From the likeliest starting structure it spread too far to count as localised in both functionals, even when the forces that it exerts on the atoms were artificially increased. So the trapping energy is given as 0. A large polaron, wider than the cell, isn't ruled out.", "The remaining notes are on the crystal's structure and ground state.", "The ground state's band edges weren't searched for again with spin–orbit coupling, so its gap with that may be too wide."]}, "run_times": {"this_property": ["Our DFT code, r²SCAN single point (24 atoms, 24 k-points): 27 s on 4 vCPUs (AMD EPYC).", "Our DFT code, r²SCAN DFPT Γ-point phonons, permittivity and Born charges with their ground state (24 atoms, 60 k-points, further k-points of its own for the field's response): 6.5 min on 16 vCPUs (AMD EPYC)."]}}